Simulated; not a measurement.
{"formula": "Rb2La2PuO6", "space_group": "C2/m", "property": "magnetic ground state among collinear orders", "method": {"name": "r²SCAN", "program": "dft", "known_error": "On compounds of Ce, Yb and the actinides in our tests, it told rightly whether a magnet has a net moment or is an antiferromagnet in 29 of 41, and gave moments to 30 of 43 that have no magnetic order."}, "notes": ["The moments are spins alone, and a site's is that within a sphere whose radius is about 0.4 of its atom's shortest bond.", "A label such as O1 counts that element's sites, in the structure's order.", "The values with spin–orbit coupling rest on a further run, with no atom moved and the spins started along c. All the others leave it out. A small change in an actinide's spin doesn't show that the coupling matters little.", "A partly filled 5f shell has several states in r²SCAN, and a calculation can end in one that is up to 0.1 eV per atom above the lowest, with another gap and another ranking of the magnetic orders.", "The moments on plutonium are the spins alone, without the orbital moment, which opposes the spin and is usually as large or larger. The real moments on plutonium, and their order, may be quite different, or they may vanish.", "r²SCAN puts the filled 5f levels of plutonium too high and the empty ones too low, so the real gap may be much wider than r²SCAN's, as it was by 1.5 to 2 eV in our tests of three dioxides.", "With spin–orbit coupling a gap in r²SCAN is usually too narrow, so it needn't be nearer the real one than the gap without."], "caution": "Some of these results are doubtful; see the notes after them.", "structure": {"cell": {"a": 6.363, "b": 10.934, "c": 6.907, "beta": 107.05}, "sites": [["Rb", "4g", 0, 0.1664, 0], ["La", "4h", 0, 0.3339, 0.5], ["Pu", "2c", 0, 0, 0.5], ["O", "4i", 0.2444, 0, 0.3317], ["O", "8j", 0.2061, 0.1619, 0.6666]], "relaxed_in": "r²SCAN", "starting_structure": "a calculated one from the Alexandria database"}, "values": {"magnetic_order": "ferromagnetic", "kind_of_order_is_decided_in_this_method": false, "net_moment_μB_per_formula_unit": 4.0, "magnetisation_T": 0.2, "site_moments_μB": {"Pu": 3.54, "O1": -0.04}, "with_spin_orbit": {"sizes_of_spin_moments_μB": {"Pu": 3.37}, "net_spin_moment_μB_per_formula_unit": 3.86}, "without_it_on_the_same_k_points": {"sizes_of_spin_moments_μB": {"Pu": 3.54}, "net_spin_moment_μB_per_formula_unit": 4.0}}, "ground_state": {"method": "r²SCAN", "program": "dft", "energy_above_hull_meV_per_atom": 47}, "notes_on_the_results": {"notes": ["The lowest orders that were compared lie within 1 meV per magnetic atom of each other, so in this method the crystal would order only below about 10 K, if at all, unless other pairs of spins couple more strongly.", "The magnetic order is undecided, since the lowest states are too close to rank with confidence. One of them has opposed spins and no net moment, and the values are for another.", "This is the lowest state found from six collinear starts. With the full k-points, and relaxed only where that promised a gain, the best other state, in which the share of Pu–Pu pairs that are opposed is none at 6.33 Å and all at 6.91 Å, lies within 0.1 meV per Pu of it."]}}